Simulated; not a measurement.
{"material": "amorphous Sc₀.₆Sn₀.₄O₁.₇ on 4H-SiC", "family": "amorphous insulators on GaN and silicon carbide", "design": {"channel": "4H-SiC", "host": "Sc", "guest": "Sn", "share": 0.4, "nitrogen": 0}, "what": "one cell of amorphous Sc₀.₆Sn₀.₄O₁.₇", "formula": "Sc24Sn16O68", "method": "Quenched from the melt with the learned potential PET-MAD, which also gave the vibrations, and relaxed with its cell in r²SCAN (our DFT code). The gap with vibrations is from one snapshot, so its difference from the gap at rest is noisy. A gap is at Γ. It passes over one filled level for every 20 anions, and up to as many empty ones that are spread over fewer than ten atoms. The optical permittivity is from r²SCAN in VASP.", "check_against_measurements": {"summary": "Barriers for holes were compared with 18 photoemission values from three groups, mostly of simple oxides on GaN. A change of insulator within one group's values was 0.63 eV off, against 1.03 eV for predicting no change, but among the metal oxides alone it was hardly better than predicting no change. Barriers for electrons failed the same check (1.6 eV off, no better than no change), and oxynitrides, the interface's own dipole and the other properties are unchecked.", "properties": {"barrier for holes": {"bar": "missed, with an error in a change of 0.63 eV, where 0.5 was allowed and predicting no change gives 1.03", "least_change_taken_as_resolved": "0.65 eV"}}, "failed": {"barrier for electrons": "an error in a change of 1.63 eV, against a bar of 0.50 and 1.60 for predicting no change"}}, "known_limit": "Against 12 measured cases on GaN and SiC, ten of this method's conduction edges were within about 0.8 eV, as often high as low. MgO's was about 3 eV too low, and that of an oxide of Al and Ti 1.5 eV too high. So a change in the barrier for electrons between insulators was no better than predicting none.", "caveats": ["By our own rule, a cell is partly crystallised if its cations' strongest Bragg peak is over half a perfect crystal's. Glassy ones have 0.15 to 0.4 of it, and some lie between.", "The hybrid's gaps of these glasses can miss those of real films by about 2 eV either way. Silica's is 9.9 eV against a measured 8.9 (Afanas'ev and Stesmans, 2000), and MgO's barriers on GaN are 2.3 eV for holes and 0.1 for electrons, against a measured 1.2 and 2.8 (Supardan and colleagues, 2019)."], "quench_ps": 14.1, "partly_crystallised": false, "density_g_cm3": 4.404, "optical_permittivity_zz": 3.781, "gap_ev": {"r2scan": 2.951, "hse06": 3.986, "dielectric_dependent_pbe0": 4.868, "dielectric_dependent_pbe0_with_vibrations": 4.617}, "cations": {"Sc": {"anions_around": 5.958, "median_bond_angstrom": 2.113}, "Sn": {"anions_around": 5.375, "median_bond_angstrom": 2.036}}, "largest_force_left_ev_angstrom": 0.04, "structure_from_learned_potential": {"lattice_angstrom": [[11.524, 0.0, 0.0], [0.0, 11.524, 0.0], [0.0, 0.0, 11.524]], "sites_fractional": [["Sc", 0.6381, 0.1969, 0.1851], ["O", 0.5299, 0.106, 0.6569], ["O", 0.3638, 0.8758, 0.5302], ["Sc", 0.0345, 0.6809, 0.7709], ["Sn", 0.0635, 0.8017, 0.4527], ["O", 0.1902, 0.1741, 0.5975], ["O", 0.9393, 0.6751, 0.4254], ["Sn", 0.7033, 0.3149, 0.4285], ["O", 0.7235, 0.1499, 0.786], ["O", 0.9606, 0.8256, 0.1039], ["O", 0.582, 0.067, 0.0689], ["O", 0.8521, 0.4619, 0.0468], ["O", 0.9989, 0.3569, 0.1638], ["O", 0.8681, 0.109, 0.267], ["Sn", 0.8748, 0.2, 0.7048], ["Sc", 0.3086, 0.6284, 0.8795], ["Sn", 0.9261, 0.7219, 0.2461], ["O", 0.9419, 0.8753, 0.3331], ["Sc", 0.3456, 0.1262, 0.6961], ["Sc", 0.8115, 0.7948, 0.9968], ["O", 0.5945, 0.5698, 0.2753], ["Sc", 0.2847, 0.3742, 0.755], ["Sc", 0.9293, 0.0047, 0.147], ["Sn", 0.5665, 0.7546, 0.8952], ["O", 0.7536, 0.2113, 0.0451], ["O", 0.2747, 0.3968, 0.5691], ["O", 0.8608, 0.3391, 0.8377], ["Sn", 0.008, 0.4259, 0.7833], ["O", 0.6353, 0.4844, 0.0212], ["O", 0.809, 0.4538, 0.4234], ["O", 0.328, 0.6405, 0.6906], ["O", 0.1912, 0.2792, 0.3215], ["Sc", 0.3144, 0.3239, 0.2071], ["Sc", 0.238, 0.5644, 0.5582], ["O", 0.7032, 0.3438, 0.2563], ["Sn", 0.5186, 0.0331, 0.435], ["O", 0.9899, 0.3316, 0.636], ["O", 0.3019, 0.5018, 0.1836], ["O", 0.0102, 0.1359, 0.7989], ["Sn", 0.5822, 0.9486, 0.6934], ["Sc", 0.2155, 0.0067, 0.1333], ["O", 0.5224, 0.2621, 0.9082], ["Sc", 0.7019, 0.0682, 0.9468], ["Sc", 0.2179, 0.6704, 0.1783], ["Sn", 0.6059, 0.2677, 0.7026], ["Sn", 0.4311, 0.1505, 0.0118], ["O", 0.6233, 0.8088, 0.0516], ["Sc", 0.1265, 0.3034, 0.4987], ["O", 0.489, 0.605, 0.8624], ["O", 0.572, 0.3532, 0.5322], ["Sn", 0.4316, 0.5471, 0.2958], ["Sc", 0.4782, 0.8529, 0.1348], ["Sc", 0.0968, 0.8134, 0.9843], ["O", 0.7535, 0.2581, 0.5905], ["Sc", 0.4101, 0.3083, 0.499], ["O", 0.4118, 0.0622, 0.8585], ["O", 0.2028, 0.7745, 0.8315], ["O", 0.8167, 0.9683, 0.0188], ["O", 0.4671, 0.9239, 0.309], ["O", 0.9631, 0.5607, 0.8898], ["O", 0.191, 0.7575, 0.3497], ["O", 0.4705, 0.2517, 0.1524], ["O", 0.9918, 0.2171, 0.4218], ["O", 0.9976, 0.1505, 0.06], ["O", 0.0483, 0.6092, 0.201], ["O", 0.6418, 0.4211, 0.7851], ["O", 0.3931, 0.1371, 0.483], ["O", 0.1567, 0.5113, 0.7487], ["O", 0.2445, 0.2219, 0.8133], ["O", 0.1278, 0.7307, 0.6025], ["Sn", 0.5159, 0.4359, 0.9092], ["O", 0.0798, 0.9611, 0.5041], ["O", 0.0953, 0.4845, 0.4772], ["Sn", 0.9006, 0.2938, 0.0201], ["Sn", 0.2916, 0.809, 0.6696], ["O", 0.1592, 0.9877, 0.9654], ["O", 0.1994, 0.8351, 0.127], ["O", 0.9144, 0.0699, 0.5963], ["O", 0.1672, 0.6316, 0.0066], ["O", 0.7287, 0.6775, 0.8838], ["O", 0.6293, 0.1525, 0.3654], ["O", 0.4549, 0.843, 0.7584], ["O", 0.926, 0.5662, 0.6752], ["O", 0.3635, 0.6188, 0.4405], ["O", 0.2591, 0.1885, 0.0714], ["O", 0.3954, 0.7157, 0.2225], ["Sc", 0.7696, 0.5099, 0.8928], ["Sc", 0.36, 0.7907, 0.3839], ["O", 0.6606, 0.9068, 0.8382], ["O", 0.0898, 0.0499, 0.2456], ["O", 0.0645, 0.3514, 0.9405], ["O", 0.6201, 0.9262, 0.5282], ["Sc", 0.1287, 0.1706, 0.93], ["O", 0.3762, 0.9841, 0.0717], ["Sc", 0.0916, 0.0516, 0.6573], ["Sc", 0.3214, 0.9232, 0.9008], ["Sn", 0.934, 0.5191, 0.5112], ["Sc", 0.0341, 0.5094, 0.0537], ["O", 0.4161, 0.379, 0.3425], ["O", 0.3424, 0.449, 0.9006], ["O", 0.961, 0.7923, 0.8725], ["O", 0.7954, 0.6697, 0.1544], ["Sc", 0.7132, 0.5073, 0.1753], ["O", 0.2429, 0.9721, 0.7225], ["O", 0.4283, 0.2953, 0.6907], ["Sn", 0.0383, 0.2175, 0.2533], ["Sc", 0.9394, 0.0483, 0.425], ["O", 0.4015, 0.7788, 0.9722]]}, "structure_after_r2scan": {"lattice_angstrom": [[11.553, -0.472, 0.212], [-0.472, 11.677, 0.222], [0.212, 0.222, 11.392]], "sites_fractional": [["Sc", 0.6619, 0.1556, 0.214], ["O", 0.5353, 0.1369, 0.7212], ["O", 0.3627, 0.8889, 0.5107], ["Sc", 0.0246, 0.6893, 0.7546], ["Sn", 0.0598, 0.8227, 0.4428], ["O", 0.1822, 0.2129, 0.5857], ["O", 0.9594, 0.6689, 0.4149], ["Sn", 0.6968, 0.3129, 0.4289], ["O", 0.7398, 0.091, 0.7895], ["O", 0.9874, 0.8302, 0.1009], ["O", 0.5799, 0.0414, 0.0869], ["O", 0.8466, 0.4396, 0.0467], ["O", 0.0242, 0.3545, 0.1486], ["O", 0.8154, 0.068, 0.2705], ["Sn", 0.861, 0.2033, 0.7067], ["Sc", 0.2868, 0.5988, 0.8319], ["Sn", 0.9549, 0.7106, 0.2375], ["O", 0.938, 0.8633, 0.3196], ["Sc", 0.3539, 0.1113, 0.722], ["Sc", 0.8241, 0.7764, 0.003], ["O", 0.6158, 0.5789, 0.2759], ["Sc", 0.2565, 0.3476, 0.7199], ["Sc", 0.9185, 0.9931, 0.1617], ["Sn", 0.582, 0.737, 0.9288], ["O", 0.756, 0.1882, 0.0477], ["O", 0.28, 0.4148, 0.5458], ["O", 0.8436, 0.3362, 0.8314], ["Sn", 0.9967, 0.4315, 0.7747], ["O", 0.6272, 0.4876, 0.028], ["O", 0.8144, 0.4488, 0.412], ["O", 0.3318, 0.6746, 0.6685], ["O", 0.226, 0.2896, 0.3238], ["Sc", 0.3618, 0.3293, 0.2012], ["Sc", 0.2377, 0.5745, 0.5504], ["O", 0.703, 0.3262, 0.2523], ["Sn", 0.5065, 0.0204, 0.4571], ["O", 0.9786, 0.3466, 0.6224], ["O", 0.3538, 0.5068, 0.1562], ["O", 0.9979, 0.1395, 0.7945], ["Sn", 0.5986, 0.9855, 0.7241], ["Sc", 0.1863, 0.9387, 0.1647], ["O", 0.4469, 0.3079, 0.0326], ["Sc", 0.7128, 0.0391, 0.9622], ["Sc", 0.2513, 0.6498, 0.1267], ["Sn", 0.5812, 0.3021, 0.6837], ["Sn", 0.4177, 0.1337, 0.071], ["O", 0.653, 0.7924, 0.0766], ["Sc", 0.1207, 0.3212, 0.4705], ["O", 0.4636, 0.6131, 0.8949], ["O", 0.5614, 0.3642, 0.5189], ["Sn", 0.4495, 0.5661, 0.2906], ["Sc", 0.5141, 0.8736, 0.1454], ["Sc", 0.0871, 0.8426, 0.9483], ["O", 0.7384, 0.2768, 0.6066], ["Sc", 0.3884, 0.2987, 0.4848], ["O", 0.4001, 0.0794, 0.9113], ["O", 0.1884, 0.765, 0.8205], ["O", 0.8325, 0.95, 0.0189], ["O", 0.5, 0.9202, 0.3197], ["O", 0.9683, 0.5618, 0.8837], ["O", 0.1884, 0.8255, 0.317], ["O", 0.47, 0.1892, 0.2244], ["O", 0.0041, 0.2237, 0.3727], ["O", 0.9917, 0.1472, 0.0714], ["O", 0.0789, 0.6124, 0.1828], ["O", 0.6112, 0.411, 0.8105], ["O", 0.4016, 0.1269, 0.522], ["O", 0.1568, 0.5112, 0.7263], ["O", 0.2357, 0.1984, 0.809], ["O", 0.129, 0.7453, 0.5839], ["Sn", 0.4846, 0.4452, 0.9335], ["O", 0.0475, 0.972, 0.5059], ["O", 0.099, 0.4955, 0.4613], ["Sn", 0.9035, 0.284, 0.0245], ["Sn", 0.2838, 0.8369, 0.6645], ["O", 0.1583, 0.9962, 0.979], ["O", 0.2161, 0.8033, 0.0574], ["O", 0.9099, 0.1082, 0.5772], ["O", 0.1948, 0.5719, 0.9866], ["O", 0.7317, 0.6634, 0.8921], ["O", 0.6325, 0.149, 0.3986], ["O", 0.417, 0.925, 0.7547], ["O", 0.922, 0.5662, 0.6667], ["O", 0.3519, 0.6337, 0.4183], ["O", 0.2398, 0.2005, 0.1008], ["O", 0.4066, 0.7275, 0.2121], ["Sc", 0.759, 0.4936, 0.9023], ["Sc", 0.3559, 0.8023, 0.3649], ["O", 0.6505, 0.8867, 0.8505], ["O", 0.0755, 0.0435, 0.2484], ["O", 0.0539, 0.3433, 0.919], ["O", 0.6161, 0.9482, 0.5614], ["Sc", 0.12, 0.1604, 0.9317], ["O", 0.3529, 0.9717, 0.1273], ["Sc", 0.0814, 0.0779, 0.6463], ["Sc", 0.3333, 0.9182, 0.9342], ["Sn", 0.9374, 0.5122, 0.5058], ["Sc", 0.0379, 0.5041, 0.0473], ["O", 0.4381, 0.3977, 0.3399], ["O", 0.3419, 0.4387, 0.8391], ["O", 0.9502, 0.7929, 0.8561], ["O", 0.8331, 0.6443, 0.1403], ["Sc", 0.7173, 0.4939, 0.1788], ["O", 0.2101, 0.9832, 0.7036], ["O", 0.407, 0.2895, 0.6746], ["Sn", 0.1011, 0.2177, 0.2171], ["Sc", 0.9296, 0.0664, 0.4106], ["O", 0.4484, 0.8206, 0.9868]]}, "run_times": ["r²SCAN and HSE06 on the channel's crystal in our DFT code (8 atoms): 8 s on 16 vCPUs (Intel Xeon).", "melt, quench and vibrations of the glass with PET-MAD, 6 runs (108 atoms): 2,103 to 2,204 s each on 4 vCPUs (AMD EPYC).", "r²SCAN relaxation of the glass in our DFT code, 6 runs (108 atoms): 97 to 537 s each on 16 vCPUs (AMD EPYC).", "levels of the glass in our DFT code, once with HSE06 and twice with dielectric-dependent PBE0, 6 runs (108 atoms): 332 to 601 s each on 16 vCPUs (AMD EPYC, Intel Xeon).", "melt and quench of the insulator on the channel with PET-MAD, 10 runs (280 atoms): 701 to 1,412 s each on 16 vCPUs (AMD EPYC, Intel Xeon).", "r²SCAN relaxation of the stack in our DFT code, 10 runs (376 atoms): 295 to 664 s each on 16 vCPUs (AMD EPYC, Intel Xeon)."]}